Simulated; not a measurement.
{"material": "amorphous SiO₂/largely crystalline HfO₂ with an oxide layer of 75% Sr and 25% Eu", "family": "dipole layers between amorphous silica and largely crystalline hafnia", "design": {"dopant": "Eu", "codopant": "Sr", "share": 75}, "added_cations_1e14_per_cm2": {"Eu": 1.81, "Sr": 5.44}, "method": "Learned potentials made this structure. NEP89 quenched the two films, and PET-MAD relaxed them, and then, with every mass set to 25 u, melted the middle of the stack at 5000 K, held it at 3200 K for 4.5 ps, cooled it to 1400 K in 9 ps and then to 100 K, and relaxed it. r²SCAN in VASP at 420 eV (PAW, Γ point, dipole correction) then relaxed it for up to 12 steps, towards 0.12 eV/Å. Atoms tagged 0 stayed where the potentials put them, and those tagged 2 moved as one body. A threshold shift is the vacuum step of a blank, which is the same stack with a layer of HfO₂, less this stack's. The learned potential is poor for open 4f shells, so it melted Y in place of Eu, and only the DFT relaxation tells the two apart. There Eu is trivalent, with its 4f electrons held in the core, so their levels are left out of the gap. Our DFT code has no PAW file of Eu, Gd or Yb with 4f in the core, so VASP calculated these cells. The undoped ones are our DFT code's.", "check_against_measurements": "This method missed its check: for six elements, differences between mean shifts were 0.32 V off, where 0.25 was allowed and predicting no change gives 0.44. That supports a large change's direction, and not its size. The other quantities are unchecked. No measured shift was compared for Eu. Measured with Sr alone, in other stacks: the most negative of five caps of unknown dose (Kirsch et al., Applied Physics Letters, 2008), whose shifts were 0.25 to 0.6 V in size (Sivasubramani et al., VLSI Symposium 2007).", "limits": "There is no silicon channel, gate metal or fixed charge, and the layer was put at the interface by hand. The potentials have no explicit long-range electrostatics. PET-MAD's energies favour large dipoles more than r²SCAN's do, so it probably exaggerates differences between layers. The slab's free faces can set its gap. The melt's height is fixed by an assumed volume for each oxide, which the added thickness mostly repeats.", "note": "This is one small glass. Its step scatters from glass to glass by 0.6 to 1.2 V, depending on the layer, so only the mean of many is a prediction. A state's shares are of its weight inside VASP's PAW spheres, and another division would give other shares.", "zero_of_the_shifts": "The blank only adds HfO₂ to HfO₂, which should shift nothing, yet its vacuum step lies 0.26 ± 0.05 V from that of the stack with no layer, for an unknown cause. So the zero of these shifts is unsure by about that much, and those from the blank were mostly more negative than the measured ones.", "threshold_shift_of_all_cells_V": {"mean": -1.008, "standard_error": 0.083, "cells": 128, "mean_from_the_stack_with_no_layer": -0.743}, "r2SCAN": {"vacuum_step_hafnia_less_silica_eV": -0.103, "slab_gap_eV": 4.021, "highest_filled_state_shares": {"Si": 0.0, "O": 0.95, "Hf": 0.05, "Sr": 0.0, "Eu": 0.0}, "lowest_empty_state_shares": {"Si": 0.14, "O": 0.45, "Hf": 0.17, "Sr": 0.13, "Eu": 0.11}, "threshold_shift_V": -1.301, "largest_force_left_eV_per_angstrom": 0.083, "dopants": {"Eu": {"effective_coordination_number": 5.21, "oxygen_bond_angstrom": 2.33, "share_of_its_oxygens_on_Si": 0.33, "share_of_its_oxygens_on_Hf": 0.67}, "Sr": {"effective_coordination_number": 5.41, "oxygen_bond_angstrom": 2.571, "share_of_its_oxygens_on_Si": 0.21, "share_of_its_oxygens_on_Hf": 0.79}}, "Si_O_Si_bridges": 46, "oxygens_on_one_Si": 4, "O_O_bonds": 0}, "structure_from_the_learned_potentials": {"cell_angstrom": [10.5, 10.5, 29.0], "elements": "Si O Si O O Si Si O Si O O O O Si O Si O O O O Si O Si O O Si Si Si O O O O Si O O Si O O O Si O O O Si O Si O O O O O O O Si Si O O O O O O O Si Si Si O Si O O Si O O O Hf O O O Hf Hf O Hf O O O O O O O O O O Hf O O O Hf O O O Hf O O O O O Hf O O O Hf O Hf O Hf Hf O Hf O O O O O Hf Hf O Hf Hf O O O Hf O Hf Hf O O Hf O O O Hf O Hf Hf O Sr O O Sr O O Sr Sr O Sr Eu Eu Sr O O O", "tags": "00001100011011111111101000011110101011010100110101001100111000000000110012211121221212212221111111212211222122122122121112221111221221122122211111111111111111111", "positions_angstrom": [[4.75, 7.036, 8.552], [2.42, 5.132, 5.806], [0.911, 1.338, 6.071], [9.968, 1.146, 5.302], [8.489, 0.817, 11.953], [7.32, 5.65, 9.184], [4.015, 5.354, 6.184], [6.361, 6.863, 8.762], [9.177, 10.267, 5.735], [10.152, 7.936, 9.696], [4.77, 4.317, 12.134], [8.077, 5.046, 7.905], [2.065, 3.892, 12.369], [4.349, 0.648, 10.919], [6.417, 4.578, 10.033], [9.114, 7.478, 10.853], [3.149, 4.321, 10.08], [9.715, 6.718, 12.253], [4.527, 0.809, 9.326], [3.471, 9.859, 11.289], [1.77, 4.699, 9.287], [4.184, 5.686, 7.793], [3.026, 8.338, 10.738], [8.884, 2.545, 8.017], [4.571, 6.675, 5.396], [6.017, 2.934, 6.159], [1.333, 4.062, 6.4], [7.086, 1.265, 11.289], [2.063, 8.739, 9.479], [8.787, 5.687, 14.48], [2.494, 7.686, 12.079], [9.097, 10.41, 7.375], [0.552, 3.527, 11.739], [2.568, 8.235, 5.415], [3.61, 1.993, 11.478], [8.727, 3.839, 7.044], [0.14, 9.892, 12.138], [7.071, 1.244, 9.655], [7.56, 3.459, 5.954], [8.904, 5.444, 12.933], [10.188, 4.301, 6.407], [6.859, 2.757, 11.864], [1.618, 2.688, 5.565], [0.97, 7.788, 8.768], [1.523, 6.253, 8.96], [10.024, 0.629, 11.371], [4.386, 8.223, 7.492], [0.433, 1.93, 11.811], [6.209, 0.022, 7.411], [9.884, 0.682, 9.774], [0.701, 8.116, 7.233], [10.209, 9.089, 5.215], [0.562, 4.136, 10.242], [3.445, 3.605, 11.491], [6.171, 10.5, 5.781], [0.667, 1.459, 7.671], [8.425, 6.162, 10.202], [7.298, 5.207, 12.52], [4.192, 7.431, 10.022], [5.818, 1.536, 5.32], [7.659, 10.104, 5.205], [1.819, 3.884, 7.921], [4.148, 8.184, 5.869], [5.887, 1.155, 8.521], [1.2, 8.951, 5.929], [4.926, 4.071, 5.767], [9.696, 1.158, 8.261], [5.078, 9.391, 5.28], [9.833, 4.135, 12.593], [6.349, 4.25, 11.61], [1.77, 10.483, 5.941], [5.759, 2.565, 7.73], [4.225, 0.588, 19.152], [4.309, 2.483, 23.37], [0.309, 9.486, 21.782], [6.854, 4.287, 20.197], [0.204, 7.802, 18.115], [5.372, 9.43, 19.694], [6.975, 7.733, 22.268], [6.668, 0.706, 20.179], [4.312, 5.981, 23.369], [3.166, 0.733, 23.792], [1.855, 8.0, 15.25], [5.608, 7.731, 23.74], [2.582, 1.988, 15.614], [0.311, 5.985, 21.782], [5.56, 9.485, 21.784], [8.593, 4.07, 16.561], [0.356, 4.232, 23.737], [8.085, 2.483, 21.979], [8.088, 5.983, 21.977], [3.147, 0.946, 17.23], [6.649, 2.516, 18.213], [8.011, 0.554, 16.564], [6.597, 9.646, 18.136], [5.483, 5.989, 19.691], [1.272, 2.471, 17.752], [9.527, 5.483, 18.718], [8.416, 4.233, 23.79], [0.856, 6.039, 19.359], [5.557, 2.484, 21.783], [3.167, 7.734, 23.791], [1.386, 4.221, 20.128], [0.077, 10.31, 14.927], [0.306, 2.482, 21.779], [9.561, 2.482, 23.367], [3.165, 4.234, 23.795], [6.122, 7.824, 16.083], [5.607, 4.232, 23.74], [9.564, 9.482, 23.37], [1.442, 0.744, 20.119], [9.56, 5.982, 23.367], [0.359, 0.734, 23.739], [7.966, 4.123, 18.465], [1.724, 4.233, 22.266], [2.837, 9.484, 21.98], [6.361, 9.767, 15.97], [5.56, 5.982, 21.782], [1.68, 9.983, 17.68], [4.388, 10.224, 16.218], [1.619, 7.743, 20.183], [8.418, 0.735, 23.794], [4.311, 9.483, 23.369], [6.974, 0.733, 22.269], [3.855, 5.207, 15.632], [0.723, 9.431, 19.474], [0.458, 8.911, 16.268], [4.316, 4.406, 19.685], [2.834, 2.484, 21.981], [2.838, 5.982, 21.98], [5.118, 2.566, 19.504], [5.607, 0.735, 23.741], [1.724, 0.732, 22.265], [2.616, 3.907, 16.537], [6.753, 7.741, 20.188], [8.086, 9.483, 21.986], [1.726, 7.733, 22.266], [7.086, 9.85, 14.187], [8.417, 7.73, 23.794], [0.358, 7.734, 23.738], [6.973, 4.233, 22.266], [9.184, 2.434, 18.995], [7.902, 0.793, 18.519], [0.588, 2.479, 19.582], [9.392, 9.999, 19.031], [10.148, 2.116, 15.806], [1.774, 5.52, 17.684], [5.751, 0.442, 11.697], [8.162, 7.758, 18.203], [1.008, 4.387, 15.336], [4.41, 7.702, 19.129], [2.124, 9.971, 13.523], [6.461, 5.485, 15.51], [6.637, 5.676, 18.009], [3.731, 7.512, 16.824], [8.899, 9.105, 13.551], [10.081, 5.656, 16.299], [2.277, 6.011, 13.793], [9.362, 7.88, 15.754], [8.202, 8.592, 11.482], [3.952, 2.741, 17.746]]}, "structure_after_r2SCAN": {"cell_angstrom": [10.5, 10.5, 29.0], "elements": "Si O Si O O Si Si O Si O O O O Si O Si O O O O Si O Si O O Si Si Si O O O O Si O O Si O O O Si O O O Si O Si O O O O O O O Si Si O O O O O O O Si Si Si O Si O O Si O O O Hf O O O Hf Hf O Hf O O O O O O O O O O Hf O O O Hf O O O Hf O O O O O Hf O O O Hf O Hf O Hf Hf O Hf O O O O O Hf Hf O Hf Hf O O O Hf O Hf Hf O O Hf O O O Hf O Hf Hf O Sr O O Sr O O Sr Sr O Sr Eu Eu Sr O O O", "tags": "00001100011011111111101000011110101011010100110101001100111000000000110012211121221212212221111111212211222122122122121112221111221221122122211111111111111111111", "positions_angstrom": [[4.75, 7.036, 8.552], [2.42, 5.132, 5.806], [0.911, 1.338, 6.071], [9.968, 1.146, 5.302], [8.463, 0.812, 11.945], [7.329, 5.66, 9.182], [4.015, 5.354, 6.184], [6.361, 6.863, 8.762], [9.177, 10.267, 5.735], [10.148, 7.986, 9.674], [4.776, 4.338, 12.118], [8.077, 5.046, 7.905], [2.051, 3.931, 12.383], [4.315, 0.679, 10.904], [6.423, 4.589, 10.019], [9.12, 7.51, 10.835], [3.126, 4.366, 10.09], [9.77, 6.72, 12.175], [4.516, 0.826, 9.31], [3.433, 9.894, 11.265], [1.744, 4.699, 9.293], [4.184, 5.686, 7.793], [3.021, 8.364, 10.732], [8.884, 2.545, 8.017], [4.571, 6.675, 5.396], [6.017, 2.934, 6.159], [1.333, 4.062, 6.4], [7.064, 1.269, 11.283], [2.076, 8.738, 9.45], [8.729, 5.927, 14.424], [2.475, 7.711, 12.064], [9.097, 10.41, 7.375], [0.53, 3.562, 11.776], [2.568, 8.235, 5.415], [3.583, 2.034, 11.446], [8.727, 3.839, 7.044], [0.125, 9.904, 12.124], [7.072, 1.23, 9.646], [7.56, 3.459, 5.954], [8.896, 5.524, 12.914], [10.188, 4.301, 6.407], [6.865, 2.773, 11.829], [1.618, 2.688, 5.565], [0.97, 7.788, 8.768], [1.485, 6.245, 8.944], [10.007, 0.65, 11.38], [4.386, 8.223, 7.492], [0.384, 1.966, 11.847], [6.209, 0.022, 7.411], [9.885, 0.719, 9.78], [0.701, 8.116, 7.233], [10.209, 9.089, 5.215], [0.542, 4.138, 10.259], [3.429, 3.646, 11.501], [6.171, 10.5, 5.781], [0.667, 1.459, 7.671], [8.45, 6.19, 10.163], [7.311, 5.233, 12.475], [4.188, 7.446, 10.016], [5.818, 1.536, 5.32], [7.659, 10.104, 5.205], [1.819, 3.884, 7.921], [4.148, 8.184, 5.869], [5.887, 1.155, 8.521], [1.2, 8.951, 5.929], [4.926, 4.071, 5.767], [9.696, 1.158, 8.261], [5.078, 9.391, 5.28], [9.828, 4.187, 12.648], [6.352, 4.267, 11.597], [1.77, 10.483, 5.941], [5.759, 2.565, 7.73], [4.093, 0.77, 19.127], [4.157, 2.701, 23.331], [0.157, 9.705, 21.742], [6.741, 4.508, 20.166], [0.059, 7.984, 18.088], [5.242, 9.624, 19.674], [6.823, 7.951, 22.228], [6.53, 0.912, 20.139], [4.16, 6.2, 23.33], [3.014, 0.952, 23.752], [1.668, 8.11, 15.251], [5.456, 7.949, 23.7], [2.454, 2.173, 15.637], [0.159, 6.203, 21.742], [5.408, 9.704, 21.744], [8.449, 4.293, 16.538], [0.204, 4.451, 23.697], [7.933, 2.701, 21.939], [7.936, 6.201, 21.937], [3.005, 1.13, 17.24], [6.52, 2.726, 18.191], [7.839, 0.763, 16.519], [6.438, 9.86, 18.093], [5.369, 6.185, 19.665], [1.158, 2.687, 17.771], [9.404, 5.658, 18.722], [8.264, 4.451, 23.75], [0.717, 6.242, 19.366], [5.405, 2.702, 21.744], [3.016, 7.952, 23.752], [1.233, 4.428, 20.112], [-0.005, 10.483, 14.916], [0.154, 2.7, 21.739], [9.409, 2.7, 23.327], [3.013, 4.452, 23.755], [5.96, 8.033, 16.051], [5.455, 4.45, 23.7], [9.412, 9.7, 23.33], [1.27, 0.956, 20.088], [9.408, 6.2, 23.327], [0.207, 0.952, 23.699], [7.838, 4.324, 18.442], [1.572, 4.451, 22.226], [2.686, 9.702, 21.94], [6.183, 9.974, 15.95], [5.408, 6.201, 21.743], [1.52, 10.182, 17.666], [4.208, 10.407, 16.182], [1.452, 7.964, 20.156], [8.266, 0.953, 23.754], [4.159, 9.701, 23.329], [6.822, 0.951, 22.229], [3.742, 5.369, 15.646], [0.556, 9.648, 19.461], [0.337, 9.103, 16.274], [4.217, 4.605, 19.624], [2.683, 2.702, 21.941], [2.686, 6.2, 21.94], [4.998, 2.754, 19.479], [5.456, 0.953, 23.701], [1.572, 0.95, 22.225], [2.506, 4.08, 16.579], [6.613, 7.964, 20.156], [7.934, 9.702, 21.946], [1.574, 7.951, 22.226], [6.909, 10.02, 14.163], [8.265, 7.948, 23.754], [0.206, 7.952, 23.698], [6.821, 4.451, 22.226], [9.043, 2.628, 18.942], [7.746, 1.003, 18.47], [0.422, 2.694, 19.577], [9.243, 10.21, 18.966], [10.051, 2.3, 15.791], [1.665, 5.707, 17.698], [5.717, 0.471, 11.682], [8.001, 7.973, 18.156], [0.923, 4.544, 15.344], [4.296, 7.898, 19.108], [2.065, 10.058, 13.544], [6.355, 5.672, 15.513], [6.52, 5.882, 17.984], [3.588, 7.665, 16.821], [8.767, 9.194, 13.612], [10.005, 5.89, 16.322], [2.182, 6.099, 13.806], [9.19, 8.141, 15.766], [8.163, 8.583, 11.478], [3.838, 2.912, 17.735]]}, "run_times": ["melt and quench of 2 cells with the learned potential PET-MAD, 64 runs (161 atoms): 1,931 to 5,747 s each on 4 vCPUs (AMD EPYC, Intel Xeon).", "r²SCAN relaxation in VASP, 128 runs (161 atoms): 1,063 to 5,224 s each on 16 vCPUs (AMD EPYC, Intel Xeon).", "HSE06 single point in VASP, 4 runs (161 atoms): 1,303 to 2,457 s each on 16 vCPUs (AMD EPYC, Intel Xeon)."]}